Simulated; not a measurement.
{"material": "amorphous SiO₂/largely crystalline HfO₂ with an oxide layer of 75% In and 25% Ca", "family": "dipole layers between amorphous silica and largely crystalline hafnia", "design": {"dopant": "Ca", "codopant": "In", "share": 75}, "added_cations_1e14_per_cm2": {"Ca": 1.81, "In": 5.44}, "method": "Learned potentials made this structure. NEP89 quenched the two films, and PET-MAD relaxed them, and then, with every mass set to 25 u, melted the middle of the stack at 5000 K, held it at 3200 K for 4.5 ps, cooled it to 1400 K in 9 ps and then to 100 K, and relaxed it. r²SCAN at 500 eV (PAW, Γ point, dipole correction) then relaxed it for up to 12 steps, towards 0.12 eV/Å. Atoms tagged 0 stayed where the potentials put them, and those tagged 2 moved as one body. The undoped stacks' and crystalline oxides' values were calculated beforehand in the DFT code, with the same PAW files. A threshold shift is the vacuum step of a blank, which is the same stack with a layer of HfO₂, less this stack's.", "check_against_measurements": "This method missed its check: for six elements, differences between mean shifts were 0.32 V off, where 0.25 was allowed and predicting no change gives 0.44. That supports a large change's direction, and not its size. The other quantities are unchecked. No measured shift was compared for Ca. No measured shift was compared for In.", "limits": "There is no silicon channel, gate metal or fixed charge, and the layer was put at the interface by hand. The potentials have no explicit long-range electrostatics. PET-MAD's energies favour large dipoles more than r²SCAN's do, so it probably exaggerates differences between layers. The slab's free faces can set its gap. The melt's height is fixed by an assumed volume for each oxide, which the added thickness mostly repeats.", "note": "This is one small glass. Its step scatters from glass to glass by 0.6 to 1.2 V, depending on the layer, so only the mean of many is a prediction. A state's shares are as the DFT code divides it among the atoms, and another division would give other shares.", "zero_of_the_shifts": "The blank only adds HfO₂ to HfO₂, which should shift nothing, yet its vacuum step lies 0.26 ± 0.05 V from that of the stack with no layer, for an unknown cause. So the zero of these shifts is unsure by about that much, and those from the blank were mostly more negative than the measured ones.", "threshold_shift_of_all_cells_V": {"mean": -0.485, "standard_error": 0.079, "cells": 127, "mean_from_the_stack_with_no_layer": -0.219}, "r2SCAN": {"vacuum_step_hafnia_less_silica_eV": -0.841, "slab_gap_eV": 2.866, "highest_filled_state_shares": {"O": 0.93, "Si": 0.04, "Hf": 0.0, "Ca": 0.02, "In": 0.0}, "lowest_empty_state_shares": {"O": 0.57, "Si": 0.03, "Hf": 0.06, "Ca": 0.02, "In": 0.33}, "threshold_shift_V": 0.294, "largest_force_left_eV_per_angstrom": 1.179, "dopants": {"Ca": {"effective_coordination_number": 4.39, "oxygen_bond_angstrom": 2.345, "share_of_its_oxygens_on_Si": 0.44, "share_of_its_oxygens_on_Hf": 0.56}, "In": {"effective_coordination_number": 4.85, "oxygen_bond_angstrom": 2.124, "share_of_its_oxygens_on_Si": 0.38, "share_of_its_oxygens_on_Hf": 0.71}}, "Si_O_Si_bridges": 43, "oxygens_on_one_Si": 10, "O_O_bonds": 0}, "structure_from_the_learned_potentials": {"cell_angstrom": [10.5, 10.5, 29.0], "elements": "O O Si Si O O O O O Si O O O Si Si Si O O Si O Si O O Si O Si O Si O O O O O O O Si Si O Si O Si Si Si O O O Si Si O Si O O O O Si O O Si O O O O O O Si O O O O O Si O Hf O O O O Hf Hf Hf O O O O O Hf O Hf O Hf O O O O Hf Hf O O Hf O O O Hf Hf Hf O O O O Hf O O Hf O O Hf Hf O O O O O O O O Hf O Hf O O O O Hf O O O Hf Hf O Hf O O Hf O Ca In O O In O Ca O In In O O O O O In O In O", "tags": "0101110001010011111010110011101101100000001000010100000110111011010100112212122211112121211122221212111212221122211211221221111211121221222112121111111111111111111", "positions_angstrom": [[4.548, 9.423, 6.296], [9.817, 3.394, 9.402], [1.286, 8.733, 8.905], [0.199, 2.09, 9.881], [1.619, 2.63, 13.85], [3.838, 1.495, 11.025], [8.358, 1.677, 8.467], [8.595, 7.397, 7.76], [8.01, 4.345, 7.572], [4.811, 6.806, 10.167], [7.079, 8.586, 5.807], [9.914, 0.814, 10.52], [4.397, 6.359, 8.683], [4.321, 5.8, 7.187], [4.706, 8.842, 12.078], [4.909, 1.069, 12.219], [9.199, 8.768, 10.168], [8.09, 6.784, 12.563], [7.657, 5.998, 11.209], [0.946, 1.65, 8.449], [9.377, 7.406, 9.23], [2.76, 8.645, 8.218], [5.936, 1.303, 9.668], [0.989, 3.492, 12.568], [8.089, 6.135, 5.58], [7.242, 4.876, 6.227], [5.5, 8.115, 13.369], [4.554, 2.165, 9.724], [5.654, 10.186, 11.956], [6.336, 0.711, 5.325], [4.729, 8.364, 10.509], [3.865, 6.137, 11.301], [6.229, 2.314, 7.364], [3.226, 8.989, 12.59], [4.642, 4.217, 12.815], [0.662, 1.818, 6.838], [0.393, 9.435, 6.231], [3.767, 2.085, 8.298], [6.037, 2.273, 5.766], [2.039, 2.406, 6.262], [8.977, 3.139, 8.036], [6.831, 1.205, 8.364], [10.267, 9.783, 10.917], [0.237, 0.528, 5.932], [6.647, 10.227, 7.744], [4.456, 2.57, 5.626], [3.451, 2.866, 6.881], [0.16, 9.04, 14.022], [1.895, 8.942, 5.789], [3.451, 5.355, 12.63], [9.952, 2.892, 6.753], [6.951, 3.549, 5.255], [3.434, 4.455, 7.163], [9.718, 8.455, 5.637], [8.378, 7.651, 6.172], [7.2, 4.486, 11.688], [1.011, 2.679, 11.166], [3.227, 8.516, 6.644], [9.214, 9.333, 14.772], [1.99, 4.743, 12.334], [4.168, 0.946, 13.642], [3.613, 6.975, 6.316], [5.052, 3.65, 10.246], [6.362, 6.473, 10.398], [6.135, 9.835, 6.246], [8.855, 6.141, 10.113], [0.512, 7.299, 9.082], [10.475, 5.197, 15.591], [0.296, 9.447, 7.844], [5.799, 5.492, 6.621], [5.79, 3.695, 11.727], [1.258, 9.504, 10.302], [1.361, 0.192, 22.216], [5.196, 8.946, 21.736], [6.306, 0.319, 20.126], [10.493, 0.196, 23.688], [1.214, 3.671, 20.058], [9.198, 1.941, 23.316], [1.36, 7.192, 22.214], [9.198, 8.94, 23.318], [1.528, 8.761, 18.166], [7.742, 1.454, 17.432], [1.15, 5.506, 18.166], [0.461, 2.949, 17.512], [5.241, 7.195, 23.694], [0.366, 3.207, 15.474], [8.053, 0.191, 23.744], [7.554, 1.991, 19.374], [2.473, 1.942, 21.932], [10.212, 5.288, 19.629], [9.682, 1.69, 15.39], [5.386, 2.962, 15.646], [10.494, 7.194, 23.689], [8.053, 3.692, 23.743], [3.945, 8.94, 23.319], [6.61, 7.192, 22.22], [4.146, 7.279, 19.51], [10.446, 5.448, 21.731], [5.495, 8.842, 19.517], [7.721, 1.942, 21.932], [6.204, 8.778, 17.743], [0.922, 7.192, 20.071], [5.842, 1.25, 16.492], [1.361, 3.692, 22.215], [5.553, 5.511, 19.5], [8.052, 7.191, 23.745], [5.241, 0.194, 23.693], [7.722, 5.443, 21.931], [0.228, 0.428, 17.796], [4.389, 1.409, 19.837], [7.724, 8.941, 21.932], [5.242, 3.694, 23.695], [3.945, 5.441, 23.321], [2.516, 3.78, 16.065], [2.711, 1.94, 18.786], [3.946, 1.94, 23.321], [9.002, 0.144, 16.425], [6.433, 3.699, 20.113], [10.446, 8.946, 21.732], [5.195, 5.446, 21.737], [9.056, 0.632, 19.725], [10.493, 3.693, 23.687], [2.8, 3.693, 23.743], [6.584, 7.193, 20.14], [3.838, 4.89, 18.563], [0.159, 1.89, 19.41], [5.506, 2.002, 18.382], [6.61, 0.191, 22.221], [9.087, 9.005, 17.776], [9.122, 3.338, 19.516], [1.33, 9.612, 14.94], [2.801, 0.191, 23.743], [2.438, 7.04, 18.566], [10.446, 1.947, 21.73], [2.474, 8.942, 21.928], [1.147, 0.186, 20.141], [9.197, 5.442, 23.317], [6.609, 3.692, 22.22], [5.194, 1.947, 21.737], [2.25, 3.789, 18.104], [3.853, 0.6, 16.323], [2.8, 7.192, 23.742], [10.387, 9.252, 19.342], [2.473, 5.442, 21.93], [3.522, 9.364, 14.664], [3.559, 2.502, 14.749], [6.282, 5.761, 17.709], [10.352, 9.578, 12.509], [7.728, 7.321, 17.455], [10.114, 3.999, 13.291], [4.794, 5.322, 16.125], [6.985, 10.396, 15.487], [9.218, 5.92, 14.061], [1.668, 6.406, 15.236], [7.782, 6.897, 15.365], [3.036, 7.002, 16.613], [0.323, 7.382, 13.959], [3.887, 10.126, 19.231], [6.072, 2.214, 12.282], [7.263, 8.609, 14.244], [8.943, 6.403, 18.832], [2.341, 0.087, 17.655], [3.391, 6.007, 14.107]]}, "structure_after_r2SCAN": {"cell_angstrom": [10.5, 10.5, 29.0], "elements": "O O Si Si O O O O O Si O O O Si Si Si O O Si O Si O O Si O Si O Si O O O O O O O Si Si O Si O Si Si Si O O O Si Si O Si O O O O Si O O Si O O O O O O Si O O O O O Si O Hf O O O O Hf Hf Hf O O O O O Hf O Hf O Hf O O O O Hf Hf O O Hf O O O Hf Hf Hf O O O O Hf O O Hf O O Hf Hf O O O O O O O O Hf O Hf O O O O Hf O O O Hf Hf O Hf O O Hf O Ca In O O In O Ca O In In O O O O O In O In O", "tags": "0101110001010011111010110011101101100000001000010100000110111011010100112212122211112121211122221212111212221122211211221221111211121221222112121111111111111111111", "positions_angstrom": [[4.548, 9.423, 6.296], [9.807, 3.396, 9.401], [1.286, 8.733, 8.905], [0.182, 2.074, 9.832], [1.092, 1.898, 13.656], [3.922, 1.514, 11.093], [8.358, 1.677, 8.467], [8.595, 7.397, 7.76], [8.01, 4.345, 7.572], [4.578, 6.77, 10.216], [7.079, 8.586, 5.807], [9.891, 0.856, 10.564], [4.397, 6.359, 8.683], [4.321, 5.8, 7.187], [4.36, 8.941, 12.08], [5.065, 1.109, 12.234], [9.183, 8.842, 10.098], [7.837, 6.999, 12.482], [7.544, 6.11, 11.149], [0.946, 1.65, 8.449], [9.373, 7.465, 9.21], [2.76, 8.645, 8.218], [5.926, 1.28, 9.66], [1.122, 3.116, 12.468], [8.089, 6.135, 5.58], [7.242, 4.876, 6.227], [4.996, 7.934, 13.215], [4.563, 2.174, 9.742], [5.597, 10.098, 11.976], [6.336, 0.711, 5.325], [4.31, 8.316, 10.565], [3.542, 5.919, 11.151], [6.229, 2.314, 7.364], [2.977, 9.428, 12.674], [5.079, 4.587, 12.782], [0.662, 1.818, 6.838], [0.393, 9.435, 6.231], [3.767, 2.085, 8.298], [6.037, 2.273, 5.766], [2.039, 2.406, 6.262], [8.977, 3.139, 8.036], [6.831, 1.205, 8.364], [10.243, 9.811, 10.912], [0.237, 0.528, 5.932], [6.647, 10.227, 7.744], [4.456, 2.57, 5.626], [3.451, 2.866, 6.881], [-0.166, 8.928, 14.0], [1.895, 8.942, 5.789], [3.572, 5.203, 12.587], [9.952, 2.892, 6.753], [6.951, 3.549, 5.255], [3.434, 4.455, 7.163], [9.718, 8.455, 5.637], [8.378, 7.651, 6.172], [7.395, 4.523, 11.54], [1.212, 2.615, 10.935], [3.227, 8.516, 6.644], [8.8, 9.168, 14.565], [2.617, 3.839, 12.666], [4.514, 1.142, 13.738], [3.613, 6.975, 6.316], [5.108, 3.656, 10.239], [6.134, 6.5, 10.517], [6.135, 9.835, 6.246], [8.744, 6.265, 10.087], [0.512, 7.299, 9.082], [9.718, 4.92, 15.328], [0.296, 9.447, 7.844], [5.799, 5.492, 6.621], [5.968, 3.764, 11.662], [1.231, 9.529, 10.288], [0.539, 0.024, 21.791], [4.373, 8.778, 21.312], [5.508, 0.118, 19.703], [9.67, 0.028, 23.264], [0.456, 3.488, 19.616], [8.376, 1.774, 22.892], [0.538, 7.024, 21.79], [8.376, 8.773, 22.894], [0.736, 8.572, 17.78], [7.025, 1.407, 16.984], [0.388, 5.324, 17.76], [-0.216, 2.726, 17.012], [4.419, 7.027, 23.27], [-0.344, 2.949, 14.978], [7.23, 0.024, 23.32], [6.767, 1.859, 18.943], [1.65, 1.774, 21.508], [9.422, 5.105, 19.209], [8.868, 1.554, 14.881], [4.636, 2.973, 15.518], [9.671, 7.027, 23.265], [7.23, 3.525, 23.318], [3.123, 8.773, 22.895], [5.787, 7.024, 21.796], [3.343, 7.092, 19.146], [9.623, 5.28, 21.307], [4.646, 8.696, 19.104], [6.898, 1.775, 21.508], [5.234, 8.57, 17.268], [0.168, 7.035, 19.681], [5.178, 1.128, 16.002], [0.538, 3.524, 21.791], [4.748, 5.344, 19.13], [7.23, 7.024, 23.321], [4.419, 0.026, 23.269], [6.899, 5.275, 21.507], [-0.502, 0.27, 17.38], [3.589, 1.214, 19.361], [6.901, 8.774, 21.508], [4.419, 3.526, 23.27], [3.122, 5.274, 22.896], [1.804, 3.754, 15.596], [1.943, 1.745, 18.29], [3.123, 1.773, 22.897], [8.314, 0.052, 16.116], [5.627, 3.524, 19.701], [9.624, 8.779, 21.308], [4.372, 5.279, 21.313], [8.26, 0.539, 19.274], [9.67, 3.526, 23.263], [1.978, 3.525, 23.318], [5.787, 7.064, 19.712], [3.088, 4.701, 18.16], [-0.606, 1.711, 18.976], [4.769, 1.756, 17.943], [5.788, 0.023, 21.797], [8.234, 8.938, 17.5], [8.362, 3.227, 19.036], [0.939, 9.503, 15.008], [1.978, 0.024, 23.319], [1.657, 6.86, 18.176], [9.623, 1.779, 21.306], [1.652, 8.775, 21.504], [0.327, 0.01, 19.737], [8.375, 5.274, 22.893], [5.787, 3.525, 21.796], [4.372, 1.78, 21.312], [1.5, 3.615, 17.683], [3.191, 0.421, 15.908], [1.977, 7.024, 23.318], [9.645, 9.011, 18.984], [1.65, 5.275, 21.506], [3.116, 8.574, 14.704], [2.926, 2.174, 14.562], [5.648, 5.566, 17.424], [10.264, 9.521, 12.482], [6.903, 7.268, 17.258], [10.388, 4.006, 13.001], [4.345, 5.159, 15.767], [6.439, 10.209, 15.166], [8.668, 6.158, 14.162], [1.202, 5.807, 14.897], [7.073, 6.91, 15.178], [2.342, 6.868, 16.254], [0.002, 7.271, 13.925], [3.055, 9.937, 18.788], [6.235, 2.257, 12.172], [6.797, 8.578, 13.91], [8.262, 6.41, 18.538], [1.543, -0.165, 17.034], [3.102, 6.073, 13.871]]}, "run_times": ["melt and quench of 2 cells with the learned potential PET-MAD, 64 runs (163 atoms): 2,152 to 5,158 s each on 4 vCPUs (AMD EPYC, Intel Xeon).", "r²SCAN relaxation, 127 runs (163 atoms): 127 to 1,056 s each on 16 vCPUs (AMD EPYC, Intel Xeon).", "HSE06 single point, 4 runs (163 atoms): 449 to 488 s each on 16 vCPUs (AMD EPYC)."]}